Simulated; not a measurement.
{"formula": "CoF2·2H2O", "space_group": "P-1", "property": "relaxed structure and formation energy", "method": {"name": "r²SCAN+U+rVV10 (U = 2.3 eV on Co)", "program": "our DFT code", "known_error": "On molecular and organic crystals with hydrogen in our tests, none with a Hubbard U, it put 14 formation energies 0.1 eV per atom below their measured enthalpies, and made volumes 5% too small, on average. Its competing phases and elements may have used any of our builds. Put on one zero, their energies agreed within 0.13 meV per atom in nine of ten, but about one magnetic run in fifty ended in another state."}, "notes": ["A learned potential took the relaxation's first steps, and DFT finished it. No distortion of lower symmetry was looked for, except any that an order of spins or orbitals brings, so the crystal may be unstable against one.", "The hull is built from a list of measured and predicted phases of these elements, in the same method. Most of those were relaxed by a learned potential and then loosely by DFT, which in a few left the potential's cell as it was.", "The energies of the metals with a U, and of O₂, F₂ and Cl₂, each have a shift that is fitted to measured formation enthalpies.", "In our tests on fluorides of Cr and Co, the method favoured the metal's higher valence by about 0.2 eV per metal atom, which bears on the energy above the hull.", "The formation energy leaves out zero-point energy, which matters with so much hydrogen.", "A label such as H1 counts that element's sites, in the structure's order.", "The formation energy is relative to Co's fitted energy, O₂'s fitted energy, H₂ molecules and F₂'s fitted energy.", "Its gap is called direct or indirect in the zone of the magnetic cell, which is twice as large as the crystal's primitive cell and folds its bands.", "In our tests on oxides, the gap in r²SCAN with a U missed measured ones by 0.5 eV on average, and was about as often too wide as too narrow.", "r²SCAN+U+rVV10 can choose the wrong magnetic order, or give one to a crystal that really has none.", "With a U, an order of the d orbitals can distort a crystal far more than it really does."], "caution": "Some of these results are doubtful; see the notes after them.", "structure": {"cell": {"a": 3.112, "b": 4.903, "c": 4.961, "alpha": 101.7, "beta": 96.34, "gamma": 96.57}, "sites": [["Co", "1a", 0, 0, 0], ["O", "2i", 0.0171, 0.7304, 0.2608], ["H", "2i", 0.1909, 0.4399, 0.76], ["H", "2i", 0.1929, 0.7653, 0.4438], ["F", "2i", 0.4219, 0.7818, 0.7711]], "relaxed_in": "r²SCAN+U+rVV10 (U = 2.3 eV on Co)", "before_relaxation": {"source": "a calculated one, made by putting other elements into a structure from the Materials Project or the Crystallography Open Database and relaxing it with the learned potential PET-OMat", "space_group": "C2/m", "cell": {"a": 6.634, "b": 7.71, "c": 3.172, "beta": 104.87}, "sites": [["Co", "2a", 0, 0, 0], ["O", "4g", 0, 0.2644, 0], ["H", "8j", 0.1105, 0.3399, 0.1766], ["F", "4i", 0.216, 0, 0.609]]}}, "values": {"formation_energy_eV_per_atom": -1.509, "energy_above_hull_meV_per_atom": 8, "band_gap_eV": 3.96, "gap_is_direct": false, "least_direct_gap_eV": 3.98, "density_g_per_cm3": 3.03, "volume_Å3_per_atom": 8.1, "magnetic_order": "antiferromagnetic", "kind_of_order_is_decided_in_this_method": true, "net_moment_μB_per_formula_unit": 0.0, "dimensions_of_bonding": 1, "is_polar": false, "nearest_neighbours_Å": {"O–H": 0.98, "H–F": 1.68, "Co–O": 2.03}, "neighbours": {"Co": "2 O at 2.03 Å and 4 F (2 at 2.07 and 2 at 2.08 Å) [CoO₂F₄ octahedron, angles 83 to 97°]", "O": "2 H at 0.98 Å (108° apart) and 1 Co at 2.03 Å", "H1": "1 O at 0.98 Å, facing 1 F at 1.73 Å (O–H···F 163°)", "H2": "1 O at 0.98 Å, facing 1 F at 1.68 Å (O–H···F 169°)", "F": "1 H at 1.68 Å (bonded to another atom) and 2 Co at 2.07 and 2.08 Å (Co–F–Co 97°)"}, "shortest_distances_of_other_pairs_Å": {"Co–Co": 3.11}, "lowest_mixture_of_other_formulas": [{"formula": "CoF2·4H2O", "space_group": "Pca2_1", "share_of_atoms": 0.833, "formation_energy_eV_per_atom": -1.352, "structure_is_by_analogy": true}, {"formula": "CoF2", "space_group": "P4_2/mnm", "share_of_atoms": 0.167, "formation_energy_eV_per_atom": -2.341, "structure_is_from": "the Materials Project"}], "energy_above_that_mixture_meV_per_atom": 8}, "repeats": [{"of": "relaxation and ground state", "report": ["VASP relaxed CoF₂·2H₂O again in r²SCAN+U+rVV10, from our DFT code's structure and magnetic order, with VASP's own PAW files. Our DFT code's values are in brackets.", "It has space group P-1, with a = 3.107 Å (3.112 Å), b = 4.902 Å (4.903 Å), c = 4.957 Å (4.961 Å), α = 101.53° (101.70°), β = 96.39° (96.34°), γ = 96.66° (96.57°), and no atom shifted by more than 0.011 Å within the cell.", "Formation energy: −1.503 eV per atom (−1.509).", "Volume: 8.09 Å³ per atom (8.10).", "Gap: 3.70 eV (3.96).", "Largest site moment: 2.65 μB (2.64).", "VASP's U acts within its atomic spheres, on other orbitals than our DFT code's, so the codes differ more than they would without a U. VASP's fitted energies for Co, O and F were matched to our DFT code's results, so the formation energies agree partly by construction.", "The repeat ended in the magnetic order that it was started in.", "VASP can't search for the lowest filling of the d orbitals, so it was started from the one that our DFT code found, and kept that. Started from free atoms instead, it finds another filling, with a gap of about 3.3 eV, 8 meV per atom higher."], "run_times": {"this_calculation": ["The learned potential PET-OMat, finite-difference Hessian to precondition DFT's relaxation (18 atoms): 8 s on 4 vCPUs (AMD EPYC)."]}}], "notes_on_the_results": {"notes": ["The crystal's relaxation began in space group C2/m with 9 atoms in the primitive cell, and didn't keep that symmetry.", "Through its 2 O and 4 F, Co shares edges with 2 Co.", "The strongest bonds, judged by their lengths, form chains, and the shortest contact between those is H–F at 1.68 Å. Between atoms other than H it is O–F at 2.65 Å.", "No other structure of this formula was found to lie lower.", "Occupations of the d shells' natural orbitals, out of 1 for each spin, with U = 2.3 eV on Co: Co, majority 1.00 × 4, 0.99 and minority 1.00 × 2, 0.10, 0.08, 0.03.", "The electrons with a U may settle in several states, and this is the lowest that a search found in this cell. The orbitals with a U have less symmetry than the starting structure, and the atoms were free to follow."]}, "run_times": {"relaxation_and_ground_state": ["Our DFT code, r²SCAN+U+rVV10 single point, 9 runs: from 6 s (9 atoms, 128 k-points, light settings) to 32 s (9 atoms, 128 k-points, spin-polarised) on 4 vCPUs (Intel Xeon), summing to 2.9 min.", "Our DFT code, r²SCAN+U+rVV10 single point, 13 runs (spin-polarised, light settings): from 7 s (18 atoms, 64 k-points) to 30 s (36 atoms, 32 k-points) on 16 vCPUs, summing to 3.0 min.", "Our DFT code, r²SCAN+U+rVV10 search for the lowest filling of the orbitals, 3 runs (spin-polarised, light settings): from 56 s (9 atoms, 36 k-points) to 2.5 min (18 atoms, 20 k-points) on 4 vCPUs (Intel Xeon), summing to 5.5 min.", "Our DFT code, r²SCAN+U+rVV10 relaxation, 7 runs (spin-polarised): from 23 s (9 atoms, 128 k-points, 5 steps) to 1.7 min (18 atoms, 56 k-points, 29 steps) on 16 vCPUs (Intel Xeon), summing to 4.8 min.", "Our DFT code, r²SCAN+U+rVV10 single point with band energies, 2 runs (18 atoms, 288 k-points, spin-polarised): 17 s (bands at 55 k-points) and 22 s (bands at 244 k-points) on 16 vCPUs (Intel Xeon).", "Together these used 2.8 vCPU-hours."]}}